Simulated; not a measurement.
{"title": "The residual resistivity of amorphous Mo54Si36N10", "composition, at.%": {"Mo": 54.3, "Si": 35.7, "N": 10.0}, "series": ["The residual resistivity of amorphous Mo–Si–N with Mo:Si about 3:2", "The residual resistivity of amorphous Mo–Si–N with about 10 at.% N"], "method": "The Kubo–Greenwood formula, summed by our own script on the levels and velocities of plane-wave PAW DFT in VASP 6.6.1, in r²SCAN, PBEsol and LDA, all on structures that PBEsol relaxed at 520 eV on 2×2×2 k-points. Each method has one self-consistent run on each cell, on 8 other inequivalent k-points, at 400 eV, with a Gaussian smearing of 0.1 eV and the PBE PAW datasets N, Si and Mo. The runs have no spin, and no moments were tried. A periodic cell conducts perfectly by itself, so each one's conductivity, as a mean over directions, was summed with an added scattering rate η of 0.1 to 0.5 eV (a Lorentzian's half width), and fitted to 1/(ρ + aη) + cη. The result is the cells' mean ρ, and the extrapolation is our own. The atoms are at rest, so it leaves out phonons, as well as grain boundaries, surfaces, spin–orbit coupling and localisation beyond the cell.", "structures found by": "Three glasses of 140 atoms in a cube were quenched on the learned potential PET-MAD-XS, which has no spin, with every mass set to 40 u. Each random packing was held at 4200 K for 4 ps, cooled to 1260 K at a fixed volume, in 20 ps, and then further at zero pressure. The learned potential PET-MAD relaxed its atoms, and PBEsol then relaxed those and its volume. That is a far faster quench than any real one, and a deposited film may be less dense, differently ordered, partly crystalline or of several phases.", "our tests": "We haven't tested the size of the glass's cell, or the speed of its quench.", "lab check": "This method missed its lab check on glasses. r²SCAN (or PBEsol, for one with moments) was off by a factor of 1.5 on average, where our limit for passing is 1.35, against the measured resistivities of 14 amorphous alloys of transition metals with Si, Al or N. It was too low for 12 of them, and sevenfold too low for the richest in Si. It also put two of Ti with Si in the wrong order, among three pairs that differ only in composition. All were of two elements, only one had N, and none had Cu, Ru, Rh, Ir, B, C, O or two transition metals.", "doubts": ["Some of these results are doubtful; see the notes after them."], "results": {"r²SCAN": {"the residual resistivity, in µΩ·cm": 185, "the same from each cell alone, µΩ·cm": [179, 197, 178], "the same from η of 0.2 to 0.6 eV, µΩ·cm": 183, "states at the Fermi level, per eV and atom": 0.54}, "PBEsol": {"the residual resistivity, in µΩ·cm": 176, "the same from each cell alone, µΩ·cm": [172, 186, 170], "the same from η of 0.2 to 0.6 eV, µΩ·cm": 174, "states at the Fermi level, per eV and atom": 0.59}, "LDA": {"the residual resistivity, in µΩ·cm": 175, "the same from each cell alone, µΩ·cm": [171, 184, 170], "the same from η of 0.2 to 0.6 eV, µΩ·cm": 173, "states at the Fermi level, per eV and atom": 0.59}}, "the methods' range, as % of their mean": 6, "each element's rough share of the states at the Fermi level within the atoms' spheres, in r²SCAN, %": {"Mo": 94, "Si": 4, "N": 2}, "the relaxed cells, in PBEsol": {"density, g/cm³": 7.66, "shortest and typical distance from an atom of the first element to the nearest of the second, Å": {"N–N": [2.51, 3.27], "N–Si": [1.73, 2.63], "N–Mo": [1.94, 2.02], "Si–Si": [2.31, 2.49], "Si–Mo": [2.37, 2.47], "Mo–Mo": [2.48, 2.71]}}, "the first cell": {"vectors, Å": [[12.466, 0.0, 0.0], [0.0, 12.466, 0.0], [0.0, 0.0, 12.466]], "atoms, Å": [["N", 4.48, 3.16, 4.81], ["N", 10.89, 10.89, 1.76], ["N", 10.01, 0.46, 8.33], ["N", 9.17, 4.11, 5.04], ["N", 4.86, 11.97, 9.54], ["N", 2.53, 4.11, 3.14], ["N", 0.45, 7.44, 1.48], ["N", 2.46, 7.12, 6.54], ["N", 3.51, 1.47, 2.79], ["N", 11.35, 4.44, 12.21], ["N", 6.85, 0.32, 5.83], ["N", 8.43, 5.26, 11.41], ["N", 8.66, 9.73, 7.13], ["N", 10.48, 5.22, 2.07], ["Si", 9.34, 10.09, 10.22], ["Si", 7.09, 3.08, 1.27], ["Si", 6.96, 5.03, 2.81], ["Si", 10.79, 0.67, 0.55], ["Si", 9.8, 7.56, 4.8], ["Si", 4.9, 2.93, 10.13], ["Si", 4.27, 11.5, 0.19], ["Si", 6.72, 10.76, 3.34], ["Si", 0.19, 9.45, 4.06], ["Si", 8.38, 1.79, 10.34], ["Si", 7.11, 0.75, 2.73], ["Si", 0.19, 1.51, 2.35], ["Si", 1.25, 11.02, 12.37], ["Si", 0.17, 2.17, 10.02], ["Si", 10.87, 12.21, 4.85], ["Si", 10.43, 6.8, 8.61], ["Si", 2.09, 5.17, 9.19], ["Si", 8.87, 1.7, 7.48], ["Si", 2.91, 5.08, 0.36], ["Si", 8.34, 0.8, 5.0], ["Si", 5.69, 1.12, 0.83], ["Si", 0.16, 1.38, 5.87], ["Si", 3.24, 1.23, 12.11], ["Si", 5.66, 7.13, 3.73], ["Si", 8.47, 7.85, 9.66], ["Si", 6.22, 9.77, 8.18], ["Si", 12.46, 9.19, 6.56], ["Si", 0.21, 6.8, 10.4], ["Si", 0.53, 5.87, 4.6], ["Si", 3.11, 4.32, 4.79], ["Si", 7.4, 3.99, 6.78], ["Si", 2.56, 10.95, 3.95], ["Si", 8.12, 9.25, 1.75], ["Si", 11.48, 10.45, 11.24], ["Si", 9.75, 3.57, 9.17], ["Si", 7.82, 11.77, 10.84], ["Si", 0.37, 11.87, 9.96], ["Si", 2.88, 12.09, 6.49], ["Si", 6.6, 6.18, 7.26], ["Si", 12.0, 4.01, 6.24], ["Si", 2.09, 8.18, 3.44], ["Si", 5.34, 7.76, 11.7], ["Si", 5.56, 5.49, 0.22], ["Si", 5.87, 4.99, 9.21], ["Si", 10.21, 2.39, 2.62], ["Si", 2.96, 7.49, 10.04], ["Si", 8.71, 6.79, 12.34], ["Si", 1.46, 3.12, 7.98], ["Si", 4.59, 10.34, 6.48], ["Si", 6.66, 0.26, 7.67], ["Mo", 9.16, 6.81, 2.45], ["Mo", 1.01, 9.26, 10.39], ["Mo", 10.43, 5.47, 10.71], ["Mo", 6.85, 2.61, 8.68], ["Mo", 2.37, 2.85, 1.62], ["Mo", 7.62, 8.99, 11.73], ["Mo", 2.62, 9.93, 1.7], ["Mo", 5.28, 2.52, 2.99], ["Mo", 1.23, 7.54, 8.09], ["Mo", 8.21, 5.42, 9.09], ["Mo", 8.39, 1.23, 0.22], ["Mo", 8.54, 7.76, 7.06], ["Mo", 11.29, 2.12, 7.99], ["Mo", 9.25, 4.23, 0.77], ["Mo", 2.51, 2.69, 10.32], ["Mo", 6.05, 7.61, 9.26], ["Mo", 1.44, 10.47, 8.14], ["Mo", 11.1, 9.23, 8.62], ["Mo", 9.5, 0.05, 2.78], ["Mo", 5.52, 10.36, 10.57], ["Mo", 1.52, 5.71, 2.33], ["Mo", 7.1, 10.55, 5.94], ["Mo", 4.94, 12.36, 5.13], ["Mo", 4.59, 9.47, 4.0], ["Mo", 0.77, 3.35, 4.14], ["Mo", 4.34, 1.02, 8.33], ["Mo", 4.67, 12.08, 2.65], ["Mo", 10.45, 0.11, 10.32], ["Mo", 4.68, 3.23, 0.18], ["Mo", 1.42, 0.75, 8.13], ["Mo", 9.54, 10.83, 0.27], ["Mo", 0.05, 11.54, 2.69], ["Mo", 11.42, 6.37, 0.67], ["Mo", 10.27, 2.27, 5.36], ["Mo", 6.94, 11.44, 0.79], ["Mo", 10.22, 9.52, 3.04], ["Mo", 7.94, 5.83, 4.97], ["Mo", 1.72, 5.17, 6.58], ["Mo", 5.59, 4.93, 5.25], ["Mo", 4.38, 5.09, 2.52], ["Mo", 5.59, 8.03, 6.17], ["Mo", 9.75, 4.8, 6.86], ["Mo", 3.94, 6.47, 7.79], ["Mo", 5.75, 2.25, 6.05], ["Mo", 1.73, 7.3, 12.43], ["Mo", 7.03, 3.76, 11.3], ["Mo", 0.62, 1.06, 12.2], ["Mo", 10.71, 4.75, 4.0], ["Mo", 3.03, 2.24, 6.15], ["Mo", 8.7, 11.33, 8.22], ["Mo", 3.49, 6.74, 4.84], ["Mo", 0.67, 11.37, 5.52], ["Mo", 3.35, 9.36, 11.7], ["Mo", 2.32, 0.13, 1.66], ["Mo", 12.14, 4.92, 8.65], ["Mo", 2.96, 11.9, 10.29], ["Mo", 2.05, 0.94, 4.1], ["Mo", 5.41, 9.48, 1.26], ["Mo", 10.63, 2.66, 11.4], ["Mo", 4.06, 3.82, 7.95], ["Mo", 11.77, 7.38, 3.17], ["Mo", 4.03, 5.41, 10.68], ["Mo", 10.15, 9.89, 5.83], ["Mo", 3.81, 7.49, 1.74], ["Mo", 10.59, 8.14, 11.23], ["Mo", 8.03, 3.0, 3.75], ["Mo", 12.12, 9.24, 0.93], ["Mo", 6.74, 7.16, 1.46], ["Mo", 11.52, 6.87, 6.39], ["Mo", 11.47, 11.7, 7.6], ["Mo", 0.81, 4.44, 11.41], ["Mo", 7.63, 8.6, 4.17], ["Mo", 2.52, 9.12, 5.93], ["Mo", 5.75, 0.73, 10.91], ["Mo", 3.66, 9.34, 8.64], ["Mo", 11.92, 3.7, 1.51]]}, "notes_on_the_results": {"doubts": ["Its Si atoms have on average 0.1 N within 2.2 Å. So fast a quench keeps much of the melt's chemical order, and a real film may have more such bonds, and another resistivity."]}, "run_times": ["melting and quenching, on the learned potential PET-MAD-XS, 3 runs (140 atoms): 761 to 832 s each on 4 vCPUs (Intel Xeon).", "relaxations with the learned potential PET-MAD, and not DFT, 3 runs (140 atoms): 24 to 45 s each on 4 vCPUs (Intel Xeon).", "PBEsol relaxation, in VASP, 7 runs (140 atoms): 201 to 2,623 s each on 32 vCPUs (AMD EPYC, Intel Xeon).", "r²SCAN single point with optical matrix elements, in VASP, 3 runs (140 atoms): 1,374 to 1,593 s each on 32 vCPUs (AMD EPYC, Intel Xeon).", "PBEsol single point with optical matrix elements, in VASP, 3 runs (140 atoms): 689 to 772 s each on 32 vCPUs (AMD EPYC).", "LDA single point with optical matrix elements, in VASP, 3 runs (140 atoms): 745 to 886 s each on 32 vCPUs (AMD EPYC)."]}